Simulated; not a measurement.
{"formula": "AgZnInTe3", "space_group": "Cm", "property": "point defect", "of": {"defect": "Te vacancy", "site": ["Te", "2a", 0.4945, 0, 0.2489]}, "method": {"name": "DD-RSH-CAM supercell at one k-point, with the atoms held where r²SCAN+rVV10 left them after a search in PBEsol, and corrected for its size", "program": "VASP 6.6.1, with our DFT code for the band gap and the permittivities, and pydefect 0.10.1 for the correction", "known_error": "Seven anion vacancies' levels were 0.2 eV from measured ones on average."}, "notes": ["Charges from +2 to 0 were calculated, in a supercell of 48 atoms whose images lie 10.9 Å apart. There, at one mean-value k-point, away from Γ, VASP relaxed nine defect structures with PBEsol, and then, with r²SCAN+rVV10, the best at each charge that the defect held. A relaxation stops, often at its first step in the second functional, once it is predicted to gain under 4 meV more in the first or 8 meV in the second, and that gain is counted. One that runs out of steps may have up to 50 meV left. The size correction (after Kumagai and Oba) uses a static permittivity of 11.3 to 12.0 by axis. Of three sites it is on the one that is lowest at a charge of +2, by 0.16 and 0.45 eV in PBEsol. Its other charges were started only there, and on another site its levels may differ.", "Only the nearest neighbours are listed, so longer bonds may be left out.", "The remaining notes are on the crystal's structure and ground state.", "r²SCAN+rVV10 puts Cu's and Ag's filled d levels too high, so such a compound's gap is typically 0.6 to 1.1 eV too narrow, and can close.", "With spin–orbit coupling a gap in r²SCAN+rVV10 is usually too narrow, so it needn't be nearer the real one than the gap without."], "caution": "Some of these results are doubtful; see the notes after them.", "values": {"host_band_gap_eV": 1.32, "stable_charges": [2, 0], "further_charges_may_be_stable": true, "transition_levels": [{"charges": "+2/0", "above_valence_band_eV": 0.21, "below_conduction_band_eV": 1.11}]}, "structure": {"cell": {"a": 14.823, "b": 4.45, "c": 6.367, "beta": 115.52}, "sites": [["Ag", "2a", 0, 0, 0], ["Zn", "2a", 0.3389, 0, 0.3382], ["In", "2a", 0.6688, 0, 0.6552], ["Te", "2a", 0.1746, 0, 0.9364], ["Te", "2a", 0.4945, 0, 0.2489], ["Te", "2a", 0.8377, 0, 0.5656]], "relaxed_in": "r²SCAN+rVV10", "starting_structure": "a calculated one, made by putting other elements into a structure from the Materials Project or the Crystallography Open Database and relaxing it with the learned potential PET-OMat"}, "ground_state": {"method": "r²SCAN+rVV10", "program": "our DFT code", "energy_above_hull_meV_per_atom": 14, "magnetic_order": "none"}, "notes_on_the_results": {"notes": ["VASP then ran DD-RSH-CAM on three of the defect's structures and on the perfect cell, with the atoms held. Those are the states that were stable in r²SCAN or might become so, and the hybrid hasn't tested any other charge. The valence-band top is the perfect cell's highest level, moved by r²SCAN's step from its k-point to the true top, and the gap of 1.3 eV is DD-RSH-CAM's by our DFT code. These values leave out spin–orbit coupling, which narrows the ground state's gap by 0.12 eV. DD-RSH-CAM's share of exact exchange falls from 100% at short range to 11% at long range, which is the inverse of the crystal's electronic permittivity, and is half way between at 0.4 Å.", "As the Fermi level rises through the gap, the defect's charge goes from +2 to 0. (+2/0) lies 0.21 eV above the valence-band top and 1.11 eV below the conduction-band bottom. It takes more than one electron at once (negative U), and there the charge +1 lies 0.17 eV higher. No negative state was found to be stable in the gap.", "Counting from the valence-band top, the study from r²SCAN+rVV10's energies, in HSE06's gap of 1.0 eV, has (+2/0) at 0.03 eV. That puts (+2/0) 0.99 eV below HSE06's conduction-band bottom.", "At a charge of +2, one In atom nearby moves 1.0 Å away from the site, and then has 3 Te at 2.70 to 2.78 Å. At a charge of 0, one In atom nearby moves 1.1 Å towards the site, and then has 3 Te at 3.06 to 3.20 Å.", "No run was made at a negative charge, since the search stops where PBEsol shows no level of the defect's own for more electrons, so such a state isn't ruled out. That near the valence-band top, and at so high a charge, (+2/0) may not lie in the gap at all, given the error of the correction for the cell's size."]}, "run_times": {"this_property": ["Our DFT code, r²SCAN DFPT permittivity and Born charges with their ground state (6 atoms, 192 k-points, further k-points of its own for the field's response): 6 s on one H100 GPU.", "Our DFT code, RPA@r²SCAN dielectric matrix at one q-point with its ground state (6 atoms, 4 k-points, 790 empty bands, 150 eV screening cutoff): 16 s on 16 vCPUs (AMD EPYC).", "Our DFT code, DD-RSH-CAM single point (6 atoms, 72 k-points): 1.7 min on 16 vCPUs (AMD EPYC).", "Our DFT code, DD-RSH-CAM's screened stand-in single point with band energies (6 atoms, 72 k-points, bands at 1 k-point): 94 s on 16 vCPUs (AMD EPYC).", "Our DFT code, r²SCAN single point, 2 runs (6 atoms): 9 s (48 k-points) and 20 s (192 k-points) on 4 vCPUs (AMD EPYC).", "Our DFT code, r²SCAN single point with band energies (6 atoms, 135 k-points, bands at 164 k-points): 15 s on 16 vCPUs (AMD EPYC).", "Our DFT code, r²SCAN single point with band energies, 2 runs (6 atoms, 135 k-points): 21 s (bands at 16 k-points) and 30 s (bands at 4 k-points) on 4 vCPUs (AMD EPYC).", "Our DFT code, HSE06 single point with band energies (6 atoms, 72 k-points, bands at 1 k-point): 72 s on 16 vCPUs (AMD EPYC).", "Our DFT code, HSE06 single point (6 atoms, 72 k-points): 63 s on 16 vCPUs (AMD EPYC).", "Our DFT code, r²SCAN DFPT Γ-point phonons, permittivity and Born charges with their ground state (6 atoms, 192 k-points, further k-points of its own for the field's response): 1.7 min on 16 vCPUs (AMD EPYC).", "pydefect, finite-size charge corrections, 10 runs: 2 to 3 s each on 4 vCPUs, summing to 24 s.", "Its runs, timed or not, include those on the perfect crystal, and the semilocal search for the defect's structures."]}}